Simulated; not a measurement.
{"formula": "C13H19AlCl2N2", "space_group": "C2/c", "property": "relaxed structure and formation energy", "method": {"name": "r²SCAN+rVV10", "program": "dft", "known_error": "On molecular and organic crystals with hydrogen in our tests, none with a Hubbard U, it put 14 formation energies 0.1 eV per atom below their measured enthalpies, and made volumes 5% too small, on average. Its competing phases and elements may have used any of our builds. Put on one zero, their energies agreed within 0.13 meV per atom in nine of ten, but about one magnetic run in fifty ended in another state."}, "notes": ["The hull is built from a list of measured and predicted phases of these elements, in the same method. Most of those were relaxed by a learned potential and then loosely by DFT, which in a few left the potential's cell as it was.", "The formation energy leaves out zero-point energy, which matters with so much hydrogen.", "The cohesive energy is relative to free atoms, and not to free molecules.", "An organic compound can lie far above the hull and still keep, since its bonds change only over high barriers.", "The groups are judged by their atoms' distances, and leave out bonds to metals.", "A label such as H1 counts that element's sites, in the structure's order.", "The formation energy is relative to N₂ molecules, H₂ molecules, fcc Al, graphite and Cl₂ molecules.", "Our list of phases has no other structure of this formula, so none was compared.", "In a crystal of molecules, the gap in r²SCAN+rVV10 was typically 35 to 45% narrower than by G₀W₀ in our tests."], "structure": {"cell": {"a": 13.049, "b": 10.959, "c": 11.649, "beta": 113.5}, "sites": [["N", "8f", 0.067, 0.0102, 0.2148], ["H", "4e", 0, 0.5656, 0.25], ["H", "8f", 0.0425, 0.4532, 0.4475], ["H", "8f", 0.0398, 0.2275, 0.4476], ["H", "8f", 0.1209, 0.0351, 0.5226], ["H", "8f", 0.1485, 0.146, 0.1577], ["H", "8f", 0.1621, 0.3983, 0.6835], ["H", "8f", 0.2133, 0.1209, 0.6526], ["H", "8f", 0.2149, 0.4762, 0.1276], ["H", "8f", 0.2436, 0.1268, 0.3896], ["H", "8f", 0.2638, 0.0051, 0.0957], ["Al", "4e", 0, 0.8705, 0.25], ["C", "4e", 0, 0.0793, 0.25], ["C", "4e", 0, 0.2136, 0.25], ["C", "4e", 0, 0.4669, 0.25], ["C", "8f", 0.0225, 0.2771, 0.3614], ["C", "8f", 0.0232, 0.4037, 0.3609], ["C", "8f", 0.1665, 0.0554, 0.2004], ["C", "8f", 0.1926, 0.0292, 0.6124], ["C", "8f", 0.2358, 0.4342, 0.6724], ["Cl", "8f", 0.1011, 0.2392, 0.9038]], "relaxed_in": "r²SCAN+rVV10", "before_relaxation": {"source": "a measured one from the Crystallography Open Database", "space_group": "C2/c", "cell": {"a": 13.405, "b": 11.056, "c": 11.948, "beta": 113.51}, "sites": [["N", "8f", 0.067, 0.0108, 0.2191], ["H", "4e", 0, 0.5535, 0.25], ["H", "8f", 0.0361, 0.4398, 0.4278], ["H", "8f", 0.0402, 0.2412, 0.434], ["H", "8f", 0.1263, 0.0341, 0.5458], ["H", "8f", 0.1489, 0.1341, 0.1645], ["H", "8f", 0.1777, 0.4012, 0.6837], ["H", "8f", 0.2083, 0.1106, 0.6579], ["H", "8f", 0.2255, 0.4912, 0.1375], ["H", "8f", 0.2454, 0.1201, 0.3873], ["H", "8f", 0.2466, 0.0042, 0.0994], ["Al", "4e", 0, 0.8723, 0.25], ["C", "4e", 0, 0.0797, 0.25], ["C", "4e", 0, 0.214, 0.25], ["C", "4e", 0, 0.4646, 0.25], ["C", "8f", 0.0221, 0.2765, 0.3581], ["C", "8f", 0.0227, 0.4023, 0.3574], ["C", "8f", 0.1646, 0.0549, 0.2045], ["C", "8f", 0.1898, 0.0311, 0.6203], ["C", "8f", 0.2407, 0.4328, 0.6722], ["Cl", "8f", 0.0945, 0.2355, 0.9011]]}}, "values": {"formation_energy_eV_per_atom": -0.255, "energy_above_hull_meV_per_atom": 137, "cohesive_energy_eV_per_atom": 4.59, "band_gap_eV": 3.72, "gap_is_direct": true, "least_direct_gap_eV": 3.72, "density_g_per_cm3": 1.31, "volume_Å3_per_atom": 10.32, "magnetic_order": "none", "covalent_groups_of_non_metals_per_formula_unit": {"C13H19N2": 1}, "dimensions_of_bonding": 0, "is_polar": false, "nearest_neighbours_Å": {"H–C": 1.08, "N–C": 1.34, "C–C": 1.39, "N–Al": 1.89, "Al–Cl": 2.12}, "neighbours": {"N": "2 C at 1.34 and 1.46 Å (124° apart) and 1 Al at 1.89 Å", "H1, H2, H3, H4, H5, H6, H7, H8, H9 and H10": "1 C at 1.08 to 1.10 Å", "Al": "2 N at 1.89 Å (72° apart) and 2 Cl at 2.12 Å [AlN₂Cl₂, with angles of 72, 111 and 117°]", "C1": "2 N at 1.34 Å (111° apart) and 1 C at 1.47 Å", "C2": "3 C (2 at 1.40 and 1 at 1.47 Å)", "C3, C4 and C5": "1 H at 1.08 Å and 2 C at 1.39 to 1.40 Å (C–C–C 120°)", "C6": "1 H at 1.09 Å, 1 N at 1.46 Å and 2 C at 1.52 and 1.53 Å", "C7 and C8": "3 H at 1.09 to 1.10 Å and 1 C at 1.52 to 1.53 Å", "Cl": "1 Al at 2.12 Å"}, "shortest_distances_of_other_pairs_Å": {"Al–C": 2.29}, "lowest_mixture_of_other_formulas": [{"formula": "CH4", "space_group": "I-43m", "share_of_atoms": 0.473, "formation_energy_eV_per_atom": -0.258, "structure_is_from": "the Materials Project"}, {"formula": "C", "share_of_atoms": 0.257}, {"formula": "Al(NH3)3Cl3", "space_group": "P-1", "share_of_atoms": 0.144, "formation_energy_eV_per_atom": -0.902, "structure_is_by_analogy": true}, {"formula": "Al(NH3)2Cl3", "space_group": "Pnma", "share_of_atoms": 0.108, "formation_energy_eV_per_atom": -1.018, "structure_is_from": "the Materials Project"}, {"formula": "AlN", "space_group": "P6_3mc", "share_of_atoms": 0.018, "formation_energy_eV_per_atom": -1.678, "structure_is_from": "the Materials Project"}], "energy_above_that_mixture_meV_per_atom": 137}, "measured": ["Measured at 150 K: a = 13.405 Å, b = 11.056 Å, c = 11.948 Å and β = 113.51° (Riddlestone et al., Dalton transactions, 2013; COD 7022187). The relaxed volume is 5.9% smaller. In the measured cell, the relaxed fractional coordinates put every atom but H within 0.12 Å of its measured place, and every H within 0.27 Å. A measured place of H is often rough, above all where it was found with X-rays, which hardly see H and put it too near the atom that it is bonded to."], "notes_on_the_results": {"notes": ["DFT reaches this structure both by itself and after a learned potential has taken the relaxation's first steps. No distortion of lower symmetry was looked for, except any that an order of spins or orbitals brings, so the crystal may be unstable against one.", "Its volume ends 6% smaller than in the measured structure from which it began. The calculation leaves out thermal and zero-point expansion.", "The strongest bonds, judged by their lengths, form separate AlC₁₃N₂H₁₉Cl₂ groups, and the shortest contact between those is H–H at 2.20 Å. Between atoms other than H it is C–C at 3.60 Å.", "No moments survive from a start with parallel spins.", "The band gap is direct, at a point near k = (0, 0.46, 0). The valence bands are as high at Γ, to within 0.01 eV. The conduction bands are as low at the zone-boundary point k = (0.5, 0.5, −0.5), to within 0.01 eV. Here k is in the reciprocal axes of the conventional cell."]}, "run_times": {"relaxation_and_ground_state": ["The learned potential PET-MAD, first guess at the structure, which DFT may not use (74 atoms): 33 s on 4 vCPUs (AMD EPYC).", "r²SCAN+rVV10 single point, 2 runs (74 atoms, 12 k-points, spin-polarised): 13 to 17 s each on 16 vCPUs (AMD EPYC).", "r²SCAN+rVV10 relaxation, 4 runs (74 atoms): from 10 s (9 k-points, 4 steps) to 51 s (12 k-points, 12 steps) on 16 vCPUs, summing to 99 s.", "r²SCAN+rVV10 single point with band energies, 2 runs (74 atoms, 16 k-points): 22 s (bands at 38 k-points) and 26 s (bands at 58 k-points) on 16 vCPUs (AMD EPYC).", "Together these used 49 vCPU-minutes."]}}